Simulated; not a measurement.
{"formula": "C15H18N2O2S", "space_group": "P-1", "property": "point defect", "of": {"defect": "H vacancy", "site_is_one_of": [["H", "2i", 0.0208, -0.0074, 0.3245], ["H", "2i", 0.1147, 0.152, 0.0742], ["H", "2i", 0.0883, 0.2473, 0.4234], ["H", "2i", 0.1723, 0.4987, 0.354], ["H", "2i", 0.1607, 0.907, 0.8477], ["H", "2i", 0.2368, 0.7983, 0.2948], ["H", "2i", 0.2174, 0.0242, 0.2531], ["H", "2i", 0.2797, 0.3178, 0.2527], ["H", "2i", 0.3172, 0.6748, 0.8302], ["H", "2i", 0.3642, 0.0694, 0.71], ["H", "2i", 0.3662, 0.682, 0.4672], ["H", "2i", 0.3754, 0.603, 0.0832], ["H", "2i", 0.3752, 0.4849, 0.2582], ["H", "2i", 0.3602, 0.8228, 0.9184], ["H", "2i", 0.3804, 0.1602, 1.0034], ["H", "2i", 0.3829, 0.3522, 0.9188], ["H", "2i", 0.4485, 0.1394, 0.8523], ["H", "2i", 0.4498, 0.7474, 0.6496]]}, "method": {"name": "HSE06 supercell at one k-point, with the atoms held where r²SCAN+rVV10 left them after a search in PBEsol, and corrected for its size", "program": "VASP 6.6.1, with our DFT code for the band gap and the permittivities, and pydefect 0.10.1 for the correction"}, "notes": ["The remaining notes are on the crystal's structure and ground state.", "In a crystal of molecules, the gap in r²SCAN+rVV10 was typically 35 to 45% narrower than by G₀W₀ in our tests."], "caution": "Some of these results are doubtful; see the notes after them.", "structure": {"cell": {"a": 7.909, "b": 7.891, "c": 11.789, "alpha": 86.65, "beta": 80.67, "gamma": 66.58}, "sites": [["C", "2i", 0.0457, 0.2266, 0.0033], ["C", "2i", 0.0592, 0.3771, 0.8206], ["C", "2i", 0.1328, 0.5776, 0.1768], ["C", "2i", 0.1504, 0.2792, 0.912], ["C", "2i", 0.1424, 0.7343, 0.9929], ["C", "2i", 0.1719, 0.9429, 0.3199], ["C", "2i", 0.2175, 0.1887, 0.5674], ["C", "2i", 0.2242, 0.9666, 0.4317], ["C", "2i", 0.2282, 0.6365, 0.084], ["C", "2i", 0.2451, 0.4647, 0.2663], ["C", "2i", 0.2509, 0.7889, 0.8921], ["C", "2i", 0.3229, 0.0396, 0.6331], ["C", "2i", 0.3234, 0.8221, 0.4966], ["C", "2i", 0.3517, 0.2295, 0.9217], ["C", "2i", 0.3714, 0.861, 0.5982], ["H", "2i", 0.0208, -0.0074, 0.3245], ["H", "2i", 0.1147, 0.152, 0.0742], ["H", "2i", 0.0883, 0.2473, 0.4234], ["H", "2i", 0.1723, 0.4987, 0.354], ["H", "2i", 0.1607, 0.907, 0.8477], ["H", "2i", 0.2368, 0.7983, 0.2948], ["H", "2i", 0.2174, 0.0242, 0.2531], ["H", "2i", 0.2797, 0.3178, 0.2527], ["H", "2i", 0.3172, 0.6748, 0.8302], ["H", "2i", 0.3642, 0.0694, 0.71], ["H", "2i", 0.3662, 0.682, 0.4672], ["H", "2i", 0.3754, 0.603, 0.0832], ["H", "2i", 0.3752, 0.4849, 0.2582], ["H", "2i", 0.3602, 0.8228, 0.9184], ["H", "2i", 0.3804, 0.1602, 1.0034], ["H", "2i", 0.3829, 0.3522, 0.9188], ["H", "2i", 0.4485, 0.1394, 0.8523], ["H", "2i", 0.4498, 0.7474, 0.6496], ["O", "2i", 0.0696, 0.653, 0.6915], ["O", "2i", 0.3694, 0.4019, 0.7136], ["N", "2i", 0.1531, 0.3699, 0.5864], ["N", "2i", 0.1719, 0.1418, 0.4698], ["S", "2i", 0.1762, 0.4552, 0.6992]], "relaxed_in": "r²SCAN+rVV10", "starting_structure": "a measured one from the Crystallography Open Database"}, "values": {"host_band_gap_eV": 3.95, "stable_charges": [1, 0, -1], "transition_levels": [{"charges": "+1/0", "above_valence_band_eV": 1.2, "below_conduction_band_eV": 2.75}, {"charges": "0/-1", "above_valence_band_eV": 3.11, "below_conduction_band_eV": 0.84}]}, "ground_state": {"method": "r²SCAN+rVV10", "program": "our DFT code", "energy_above_hull_meV_per_atom": 171, "magnetic_order": "none"}, "notes_on_the_results": {"notes": ["Charges from +3 to −1 were calculated, in a supercell of 152 atoms whose images lie 8.7 Å apart. There, at one mean-value k-point, away from Γ, VASP relaxed eleven defect structures with PBEsol, and then, with r²SCAN+rVV10, the best at each charge that the defect held. A relaxation stops, often at its first step in the second functional, once it is predicted to gain under 4 meV more in the first or 8 meV in the second, and that gain is counted. One that runs out of steps may have up to 50 meV left. The size correction (after Kumagai and Oba) uses a static permittivity of 3.2 to 3.7 by axis. Of the 18 sites that H has, only three were calculated.", "VASP then ran HSE06 on three of the defect's structures and on the perfect cell, with the atoms held. Those are the states that were stable in r²SCAN or might become so, and the hybrid hasn't tested any other charge. The valence-band top is the perfect cell's highest level, moved by r²SCAN's step from its k-point to the true top, and the gap of 3.9 eV is HSE06's by our DFT code.", "As the Fermi level rises through the gap, the defect's charge goes from +1 to 0, then −1. (+1/0) lies 1.20 eV above the valence-band top and 2.75 eV below the conduction-band bottom. (0/−1) lies 3.11 eV above the valence-band top and 0.84 eV below the conduction-band bottom.", "Counting from the valence-band top, the study from r²SCAN+rVV10's energies, in the same gap, has (+1/0) at 0.93 eV; (0/−1) at 3.10 eV.", "At a charge of +1, its nearest C (at first 1.09 Å away) moves about 0.6 Å outwards, and one C and one O have formed a bond of 1.47 Å. At a charge of 0, with one unpaired electron and 37% of the atoms' spin on one C, one H atom nearby moves 1.9 Å, into the empty site (so that the vacancy is then on that atom's site), and then has 1 C at 1.09 Å. At a charge of −1, one H atom nearby moves 2.0 Å, into the empty site (so that the vacancy is then on that atom's site), and then has 1 C at 1.09 Å.", "At a charge of +1, HSE06 leaves a force of 1.3 eV/Å, net of any in the perfect cell, on an atom, so that state might gain up to some tenths of an eV by relaxing.", "It didn't settle on every site, so a lower one may have been missed.", "At a charge of 0 and −1 the vacancy has moved from the site that is named to a neighbouring one, which may be of another kind. Only the nearest neighbours are listed, so longer bonds may be left out.", "HSE06 often makes so wide a gap too narrow, by a few tenths of an eV or, in the widest, by over 2 eV, so levels may lie further from one edge or both than is given, and one just inside the true gap may be missed."], "on_the_method": {"known_error": "This sort of defect wasn't checked systematically, but donors' levels deeper than 0.1 eV were 0.3 eV from measured ones on average, and anion vacancies' 0.5 eV."}}, "run_times": {"this_property": ["Our DFT code, r²SCAN single point, 2 runs (76 atoms): 17 s (18 k-points) and 33 s (75 k-points) on 16 vCPUs (Intel Xeon).", "Our DFT code, r²SCAN single point with band energies, 3 runs (76 atoms): from 13 s (18 k-points, bands at 45 k-points) to 30 s (18 k-points, bands at 96 k-points) on 16 vCPUs, summing to 67 s.", "Our DFT code, HSE06 single point with band energies (76 atoms, 12 k-points, bands at 1 k-point): 4.8 min on 32 vCPUs (Intel Xeon).", "Our DFT code, r²SCAN DFPT Γ-point phonons, permittivity and Born charges with their ground state (76 atoms, 18 k-points, further k-points of its own for the field's response): 4.6 min on 16 vCPUs (AMD EPYC).", "pydefect, finite-size charge corrections, 11 runs: 2 to 4 s each on 4 vCPUs, summing to 28 s.", "Its runs, timed or not, include those on the perfect crystal, and the semilocal search for the defect's structures."]}}